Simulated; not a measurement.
{"formula": "Am2O2At", "space_group": "C2/m", "property": "electric field gradients and quadrupole couplings", "method": {"name": "r²SCAN", "program": "dft", "known_error": "In our tests on 74 crystals, none a known magnet or with a U, 83 quadrupole couplings lay typically 10% from the measured ones, but small ones can be far off, and in four salts with nearly degenerate d orbitals Fe's Mössbauer splittings were mostly 1.6 to 3 times too large."}, "notes": ["The gradients are for atoms at rest. Vzz is the tensor's principal value of largest size. A coupling is the size of eQVzz/h, for the isotope's tabulated quadrupole moment Q (Stone, IAEA, INDC(NDS)-0833, 2021). A site's number counts its element's sites in the structure's order.", "Spin–orbit coupling is left out, which can move the gradients at and beside Am and At. In our tests it moved some heavy elements' by next to nothing, and Bi's in Bi₂Se₃ by over half.", "We haven't compared a gradient at At with measurement, so the known error doesn't cover it.", "The gradients are those of the magnetic state, whose order, uneven filling of the orbitals or slight distortion can give a site a gradient or an asymmetry that the structure's symmetry forbids. Where it makes a site's atoms differ, the largest is given. An NQR line leaves out the hyperfine field of that order, which would split it.", "The remaining notes are on the crystal's structure and ground state.", "Nearly all the compounds of Am and At from which the hull is built are copies of like elements' compounds, so a missing competing phase is likelier than usual.", "Spin–orbit coupling, left out unless a result names it, is strong in At. In our r²SCAN tests it raised four astatides' formation energies by 0.2 eV per At atom, lowered KAtF₄'s by as much, and narrowed the astatides' gaps by up to 0.9 eV.", "A partly filled 5f shell has several states in r²SCAN, and a calculation can end in one that is up to 0.1 eV per atom above the lowest, with another gap and another ranking of the magnetic orders. In our tests, r²SCAN's volumes for metals with moments on americium ran from 4 to 15% too large. In our tests against measurement, r²SCAN bound trivalent americium too weakly, by about 0.8 eV for each Am atom, and tetravalent by 0.4. So it can make americium divalent where it really isn't.", "The ground state's moments on americium are the spins alone, without the orbital moments that spin–orbit coupling brings. In trivalent americium, the usual kind, the orbital moment cancels the spin, so americium may really have no moment.", "DFT can miss strong correlation in the 5f bands of americium, so the real states at the Fermi level may be quite different.", "Without a U, r²SCAN can turn an insulating oxide or halide with moments into a metal.", "r²SCAN can give a metal moments that are too large, or that the real one lacks, and can choose the wrong order."], "caution": "Some of these results are doubtful; see the notes after them.", "values": {"sites": {"Am1": {"Vzz_1e21_V_per_m2": null}, "Am2": {"Vzz_1e21_V_per_m2": null}, "O1": {"Vzz_1e21_V_per_m2": -0.76, "asymmetry": 0.82, "Vzz_axis": "along b", "isotope": "17O", "quadrupole_coupling_size_MHz": 0.471, "highest_NQR_line_MHz": 0.128}, "O2": {"Vzz_1e21_V_per_m2": -0.48, "asymmetry": 0.59, "Vzz_axis": "towards a neighbouring Am", "isotope": "17O", "quadrupole_coupling_size_MHz": 0.299, "highest_NQR_line_MHz": 0.085}, "At": {"Vzz_1e21_V_per_m2": 17.7, "asymmetry": 0.61}}}, "structure": {"cell": {"a": 12.873, "b": 4.071, "c": 10.037, "beta": 117.37}, "sites": [["Am", "4i", 0.0141, 0, 0.2736], ["Am", "4i", 0.3423, 0, 0.9423], ["O", "4i", 0.1569, 0, 0.9418], ["O", "4i", 0.4705, 0, 0.835], ["At", "4i", 0.3266, 0, 0.3778]], "relaxed_in": "r²SCAN", "starting_structure": "a guess, made by putting other elements into another crystal's structure, with its cell estimated from like compounds, by learned potentials and a fit to DFT's volumes"}, "ground_state": {"method": "r²SCAN", "program": "dft", "energy_above_hull_meV_per_atom": 0, "magnetic_order": "ferromagnetic"}, "notes_on_the_results": {"notes": ["In 10²¹ V/m², Vzz comes out as +37.7 (asymmetry 0.90) at Am1 and −33.2 (asymmetry 0.87) at Am2. That isn't given as a value, since the f shell may be partly filled, and this calculation can't be relied on for which of its orbitals are filled.", "By Löwdin's projections, O1's p orbital along the axis of Vzz holds 1.63 electrons, and the two across it 1.62 each on average; O2's p orbital along the axis of Vzz holds 1.63 electrons, and the two across it 1.62 each on average. These counts move charge from anions to cations, so they compare only between sites with like neighbours, and to about 0.03 electron. In our tests an imbalance of under 0.2 electron followed the gradient poorly.", "At At, a coarser mesh of k-points may change the gradient by up to a quarter, or by 0.04 × 10²¹ V/m² where it is small.", "Where the asymmetry is near 1, Vzz's sign and axis say little.", "The remaining notes are on the crystal's structure and ground state.", "Spin–orbit coupling takes the ground state's density of states at the Fermi level from 0.41 to 0.94 per eV per atom. So large a change may come from a sharp peak, and is then unreliable."]}, "run_times": {"this_property": ["r²SCAN single point with electric field gradients, 2 runs (10 atoms, spin-polarised): 2.4 min (1,920 k-points) and 2.8 min (882 k-points) on 16 vCPUs.", "r²SCAN single point (10 atoms, 432 k-points, spin-polarised): 46 s on 16 vCPUs (AMD EPYC).", "Together these used 94 vCPU-minutes."]}}